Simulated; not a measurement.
{"material": "amorphous P₀.₆Zr₀.₄O₂.₃ on 4H-SiC", "family": "amorphous insulators on GaN and silicon carbide", "design": {"channel": "4H-SiC", "host": "P", "guest": "Zr", "share": 0.4, "nitrogen": 0}, "what": "one cell of amorphous P₀.₆Zr₀.₄O₂.₃", "formula": "Zr12O69P18", "method": "Quenched from the melt with the learned potential PET-MAD, which also gave the vibrations, and relaxed with its cell in r²SCAN (our DFT code). The gap with vibrations is from one snapshot, so its difference from the gap at rest is noisy. A gap is at Γ. It passes over one filled level for every 20 anions, and up to as many empty ones that are spread over fewer than ten atoms. The optical permittivity is from r²SCAN in VASP.", "check_against_measurements": {"summary": "Barriers for holes were compared with 18 photoemission values from three groups, mostly of simple oxides on GaN. A change of insulator within one group's values was 0.63 eV off, against 1.03 eV for predicting no change, but among the metal oxides alone it was hardly better than predicting no change. Barriers for electrons failed the same check (1.6 eV off, no better than no change), and oxynitrides, the interface's own dipole and the other properties are unchecked.", "properties": {"barrier for holes": {"bar": "missed, with an error in a change of 0.63 eV, where 0.5 was allowed and predicting no change gives 1.03", "least_change_taken_as_resolved": "0.65 eV"}}, "failed": {"barrier for electrons": "an error in a change of 1.63 eV, against a bar of 0.50 and 1.60 for predicting no change"}}, "known_limit": "Against 12 measured cases on GaN and SiC, ten of this method's conduction edges were within about 0.8 eV, as often high as low. MgO's was about 3 eV too low, and that of an oxide of Al and Ti 1.5 eV too high. So a change in the barrier for electrons between insulators was no better than predicting none.", "caveats": ["By our own rule, a cell is partly crystallised if its cations' strongest Bragg peak is over half a perfect crystal's. Glassy ones have 0.15 to 0.4 of it, and some lie between.", "The hybrid's gaps of these glasses can miss those of real films by about 2 eV either way. Silica's is 9.9 eV against a measured 8.9 (Afanas'ev and Stesmans, 2000), and MgO's barriers on GaN are 2.3 eV for holes and 0.1 for electrons, against a measured 1.2 and 2.8 (Supardan and colleagues, 2019)."], "quench_ps": 14.1, "partly_crystallised": false, "density_g_cm3": 2.983, "optical_permittivity_zz": 2.678, "gap_ev": {"r2scan": 4.88, "hse06": 6.076, "dielectric_dependent_pbe0": 8.133, "dielectric_dependent_pbe0_with_vibrations": 7.622}, "cations": {"P": {"anions_around": 4.0, "median_bond_angstrom": 1.532}, "Zr": {"anions_around": 5.917, "median_bond_angstrom": 2.099}}, "largest_force_left_ev_angstrom": 0.049, "structure_from_learned_potential": {"lattice_angstrom": [[11.498, 0.0, 0.0], [0.0, 11.498, 0.0], [0.0, 0.0, 11.498]], "sites_fractional": [["O", 0.7098, 0.0928, 0.4192], ["P", 0.2346, 0.9843, 0.7648], ["P", 0.5157, 0.0428, 0.0248], ["O", 0.0758, 0.679, 0.757], ["O", 0.3636, 0.1077, 0.3841], ["O", 0.8326, 0.1402, 0.8558], ["O", 0.4048, 0.2608, 0.8202], ["P", 0.8237, 0.3698, 0.2944], ["O", 0.0935, 0.6482, 0.1223], ["O", 0.1038, 0.3361, 0.5733], ["Zr", 0.6527, 0.9795, 0.5497], ["O", 0.2285, 0.4251, 0.1461], ["O", 0.9004, 0.4596, 0.2308], ["O", 0.7534, 0.6707, 0.1945], ["O", 0.8923, 0.6351, 0.9948], ["P", 0.4744, 0.8482, 0.3298], ["O", 0.3589, 0.9405, 0.7934], ["O", 0.965, 0.5001, 0.6871], ["Zr", 0.0251, 0.845, 0.8113], ["O", 0.1466, 0.5715, 0.5829], ["O", 0.3661, 0.3012, 0.4765], ["P", 0.9004, 0.6408, 0.4598], ["O", 0.1547, 0.7961, 0.9635], ["O", 0.9473, 0.9909, 0.7393], ["Zr", 0.6194, 0.2847, 0.167], ["O", 0.4322, 0.5653, 0.2677], ["O", 0.0489, 0.0075, 0.115], ["O", 0.8097, 0.2606, 0.2097], ["Zr", 0.7037, 0.8283, 0.1495], ["O", 0.9129, 0.0719, 0.3246], ["P", 0.1903, 0.7203, 0.0711], ["O", 0.932, 0.2433, 0.0158], ["O", 0.5465, 0.7918, 0.2374], ["O", 0.2993, 0.6473, 0.0455], ["O", 0.0966, 0.2696, 0.2245], ["O", 0.5361, 0.4254, 0.7814], ["O", 0.1825, 0.4223, 0.3619], ["P", 0.4397, 0.6148, 0.3893], ["O", 0.7724, 0.6927, 0.4638], ["O", 0.9084, 0.832, 0.147], ["O", 0.5724, 0.6332, 0.4313], ["Zr", 0.705, 0.458, 0.7544], ["P", 0.8049, 0.6931, 0.9102], ["O", 0.869, 0.7536, 0.8099], ["O", 0.1686, 0.0052, 0.8841], ["Zr", 0.4386, 0.0991, 0.7562], ["P", 0.1961, 0.3524, 0.2535], ["O", 0.7294, 0.7799, 0.9774], ["Zr", 0.2225, 0.9627, 0.0525], ["O", 0.2039, 0.9595, 0.4026], ["O", 0.5349, 0.9172, 0.4206], ["P", 0.3965, 0.2382, 0.3668], ["O", 0.5171, 0.2513, 0.3207], ["O", 0.6631, 0.583, 0.6234], ["Zr", 0.9572, 0.1637, 0.1779], ["O", 0.8934, 0.5122, 0.4721], ["O", 0.7472, 0.0489, 0.6839], ["O", 0.8274, 0.9341, 0.4831], ["O", 0.2601, 0.1005, 0.7053], ["O", 0.387, 0.0005, 0.0256], ["Zr", 0.9148, 0.6314, 0.1728], ["P", 0.9346, 0.9414, 0.077], ["O", 0.3977, 0.7476, 0.3872], ["Zr", 0.2418, 0.4245, 0.5466], ["O", 0.7109, 0.2445, 0.0098], ["P", 0.6555, 0.6766, 0.535], ["O", 0.7652, 0.3676, 0.6299], ["Zr", 0.3794, 0.4963, 0.093], ["P", 0.4085, 0.3924, 0.8061], ["O", 0.8859, 0.3136, 0.3978], ["P", 0.0412, 0.6038, 0.6559], ["P", 0.8226, 0.2513, 0.9385], ["P", 0.8064, 0.0085, 0.375], ["O", 0.5249, 0.0736, 0.6171], ["O", 0.527, 0.4103, 0.1063], ["O", 0.6969, 0.405, 0.3004], ["O", 0.3717, 0.4506, 0.9215], ["P", 0.8642, 0.0921, 0.7279], ["O", 0.8166, 0.3598, 0.864], ["O", 0.6278, 0.7949, 0.5831], ["Zr", 0.9272, 0.3522, 0.57], ["O", 0.161, 0.8951, 0.7017], ["O", 0.3728, 0.5523, 0.4799], ["O", 0.9643, 0.6902, 0.5714], ["O", 0.9472, 0.9132, 0.9511], ["P", 0.2829, 0.0125, 0.32], ["O", 0.9535, 0.6835, 0.3491], ["O", 0.844, 0.0356, 0.0992], ["O", 0.3131, 0.2777, 0.2639], ["O", 0.7486, 0.9321, 0.282], ["O", 0.2282, 0.8191, 0.1545], ["O", 0.917, 0.1896, 0.6569], ["O", 0.5214, 0.1487, 0.1061], ["O", 0.3844, 0.9289, 0.2705], ["O", 0.5434, 0.0735, 0.8982], ["O", 0.728, 0.5979, 0.8586], ["O", 0.3295, 0.4289, 0.706], ["O", 0.5937, 0.9481, 0.069], ["O", 0.2406, 0.0632, 0.2053]]}, "structure_after_r2scan": {"lattice_angstrom": [[11.516, -0.115, -0.122], [-0.115, 11.666, -0.021], [-0.122, -0.021, 11.424]], "sites_fractional": [["O", 0.7043, 0.0911, 0.4234], ["P", 0.2334, 0.982, 0.7653], ["P", 0.511, 0.0394, 0.0262], ["O", 0.0756, 0.6822, 0.7601], ["O", 0.3685, 0.1081, 0.3918], ["O", 0.8286, 0.1469, 0.8558], ["O", 0.4054, 0.2629, 0.8129], ["P", 0.8251, 0.3732, 0.2932], ["O", 0.0916, 0.6495, 0.1282], ["O", 0.1039, 0.3423, 0.5724], ["Zr", 0.6541, 0.9742, 0.5544], ["O", 0.234, 0.4166, 0.142], ["O", 0.8968, 0.4646, 0.2276], ["O", 0.7499, 0.6733, 0.185], ["O", 0.8952, 0.6488, 0.9909], ["P", 0.4782, 0.8445, 0.3255], ["O", 0.3577, 0.9408, 0.791], ["O", 0.9663, 0.5029, 0.6879], ["Zr", 0.0261, 0.8478, 0.8118], ["O", 0.1485, 0.5737, 0.5871], ["O", 0.3649, 0.3031, 0.4791], ["P", 0.8984, 0.6406, 0.4598], ["O", 0.1545, 0.7931, 0.9683], ["O", 0.9535, 0.0014, 0.7504], ["Zr", 0.618, 0.2816, 0.1704], ["O", 0.4349, 0.5626, 0.2647], ["O", 0.0484, 0.0086, 0.1203], ["O", 0.8087, 0.2638, 0.2094], ["Zr", 0.701, 0.8301, 0.1422], ["O", 0.9032, 0.076, 0.324], ["P", 0.1904, 0.7169, 0.0755], ["O", 0.9284, 0.2471, 0.0189], ["O", 0.5467, 0.79, 0.2311], ["O", 0.2941, 0.6418, 0.0485], ["O", 0.0951, 0.2678, 0.2208], ["O", 0.5405, 0.4253, 0.7809], ["O", 0.1854, 0.42, 0.3574], ["P", 0.4386, 0.6164, 0.3852], ["O", 0.7724, 0.6929, 0.4637], ["O", 0.9041, 0.8374, 0.154], ["O", 0.5699, 0.6387, 0.4315], ["Zr", 0.708, 0.4594, 0.7519], ["P", 0.8058, 0.7003, 0.9041], ["O", 0.8669, 0.7606, 0.8021], ["O", 0.1679, 0.9954, 0.8852], ["Zr", 0.4365, 0.1001, 0.754], ["P", 0.1981, 0.3478, 0.2504], ["O", 0.7293, 0.7845, 0.9691], ["Zr", 0.2188, 0.9578, 0.0602], ["O", 0.2265, 0.944, 0.414], ["O", 0.5428, 0.9022, 0.4234], ["P", 0.3958, 0.2383, 0.371], ["O", 0.5148, 0.2551, 0.3239], ["O", 0.6661, 0.5783, 0.6182], ["Zr", 0.9524, 0.1649, 0.178], ["O", 0.8889, 0.514, 0.4721], ["O", 0.7554, 0.0476, 0.6819], ["O", 0.8203, 0.9298, 0.4732], ["O", 0.2558, 0.0988, 0.7094], ["O", 0.3798, 0.0045, 0.0272], ["Zr", 0.9114, 0.6353, 0.1714], ["P", 0.9345, 0.9416, 0.0797], ["O", 0.3954, 0.7454, 0.3749], ["Zr", 0.2419, 0.4292, 0.543], ["O", 0.7073, 0.2452, 0.0093], ["P", 0.6579, 0.6763, 0.5361], ["O", 0.7666, 0.366, 0.6306], ["Zr", 0.3816, 0.4945, 0.0905], ["P", 0.4121, 0.3929, 0.8023], ["O", 0.8912, 0.3188, 0.3959], ["P", 0.0436, 0.6058, 0.6576], ["P", 0.8184, 0.2551, 0.9402], ["P", 0.7964, 0.0108, 0.3715], ["O", 0.5262, 0.0651, 0.6202], ["O", 0.5213, 0.4002, 0.1083], ["O", 0.6984, 0.4039, 0.3016], ["O", 0.376, 0.4502, 0.9177], ["P", 0.869, 0.0977, 0.7316], ["O", 0.8146, 0.3638, 0.868], ["O", 0.6348, 0.7902, 0.5915], ["Zr", 0.9277, 0.3556, 0.5713], ["O", 0.1573, 0.8954, 0.6983], ["O", 0.3702, 0.5565, 0.4755], ["O", 0.9669, 0.6895, 0.5712], ["O", 0.9512, 0.9052, 0.9563], ["P", 0.2932, 0.0068, 0.3285], ["O", 0.9503, 0.6837, 0.3489], ["O", 0.8445, 0.0347, 0.0914], ["O", 0.3086, 0.2692, 0.2668], ["O", 0.7356, 0.9442, 0.2708], ["O", 0.2341, 0.8148, 0.159], ["O", 0.9205, 0.1952, 0.6614], ["O", 0.5284, 0.137, 0.1154], ["O", 0.3965, 0.9344, 0.2704], ["O", 0.5361, 0.0781, 0.9009], ["O", 0.7307, 0.6017, 0.8541], ["O", 0.334, 0.4315, 0.7013], ["O", 0.5837, 0.9384, 0.0582], ["O", 0.2397, 0.0546, 0.2166]]}, "run_times": ["r²SCAN and HSE06 on the channel's crystal in our DFT code (8 atoms): 8 s on 16 vCPUs (Intel Xeon).", "melt, quench and vibrations of the glass with PET-MAD, 6 runs (99 atoms): 1,820 to 2,513 s each on 4 vCPUs (AMD EPYC).", "r²SCAN relaxation of the glass in our DFT code, 6 runs (99 atoms): 142 to 941 s each on 16 vCPUs (AMD EPYC, Intel Xeon).", "levels of the glass in our DFT code, once with HSE06 and twice with dielectric-dependent PBE0, 6 runs (99 atoms): 174 to 318 s each on 16 vCPUs (AMD EPYC).", "melt and quench of the insulator on the channel with PET-MAD, 10 runs (279 atoms): 937 to 1,573 s each on 16 vCPUs (AMD EPYC, Intel Xeon).", "r²SCAN relaxation of the stack in our DFT code, 10 runs (375 atoms): 216 to 715 s each on 16 vCPUs (Intel Xeon)."]}